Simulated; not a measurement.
{"formula": "KSrPuBr6", "space_group": "P-31c", "property": "magnetic ground state among collinear orders", "method": {"name": "r²SCAN+rVV10", "program": "dft", "known_error": "On compounds of Ce, Yb and the actinides in our tests, it told rightly whether a magnet has a net moment or is an antiferromagnet in 29 of 41, and gave moments to 30 of 43 that have no magnetic order."}, "notes": ["The moments are spins alone, and a site's is that within a sphere whose radius is about 0.4 of its atom's shortest bond.", "The values with spin–orbit coupling rest on a further run, with no atom moved and the spins started along c. All the others leave it out. A small change in an actinide's spin doesn't show that the coupling matters little.", "A partly filled 5f shell has several states in r²SCAN, and a calculation can end in one that is up to 0.1 eV per atom above the lowest, with another gap and another ranking of the magnetic orders.", "The moments on plutonium are the spins alone, without the orbital moment, which opposes the spin and is usually as large or larger. The real moments on plutonium, and their order, may be quite different, or they may vanish. With five 5f electrons plutonium's real moment is about 1 μB at most, and with six it is zero, so a larger spin here doesn't mean a larger real moment.", "r²SCAN puts the filled 5f levels of plutonium too high and the empty ones too low, so the real gap may be much wider than r²SCAN's, as it was by 1.5 to 2 eV in our tests of three dioxides.", "With spin–orbit coupling a gap in r²SCAN+rVV10 is usually too narrow, so it needn't be nearer the real one than the gap without."], "caution": "Some of these results are doubtful; see the notes after them.", "values": {"magnetic_order": "ferromagnetic", "kind_of_order_is_decided_in_this_method": false, "net_moment_μB_per_formula_unit": 5.0, "magnetisation_T": 0.17, "site_moments_μB": {"Pu": 4.8}, "with_spin_orbit": {"sizes_of_spin_moments_μB": {"Pu": 4.64}, "net_spin_moment_μB_per_formula_unit": 4.86}, "without_it_on_the_same_k_points": {"sizes_of_spin_moments_μB": {"Pu": 4.8}, "net_spin_moment_μB_per_formula_unit": 5.0}, "list_of_orders_from_another_structure_or_filling": [{"order": "spins opposed in none of the Pu–Pu pairs at 7.67 Å and all at 7.98 Å", "energy_meV_per_magnetic_atom": -0.3}, {"order": "spins opposed in none of the Pu–Pu pairs at 7.67 Å and half at 7.98 Å", "energy_meV_per_magnetic_atom": -0.2}, {"order": "parallel spins", "energy_meV_per_magnetic_atom": 0}, {"order": "spins opposed in half of the Pu–Pu pairs at 7.67 Å and none at 7.98 Å", "energy_meV_per_magnetic_atom": 2.3}, {"order": "spins opposed in all of the Pu–Pu pairs at 7.67 Å and none at 7.98 Å", "energy_meV_per_magnetic_atom": 12.9}]}, "structure": {"cell": {"a": 7.69, "c": 13.287}, "sites": [["K", "2b", 0, 0, 0], ["Sr", "2c", "1/3", "2/3", 0.25], ["Pu", "2d", "2/3", "1/3", 0.25], ["Br", "12i", 0.0156, 0.3684, 0.6273]], "relaxed_in": "r²SCAN+rVV10", "starting_structure": "a calculated one from the Alexandria database"}, "ground_state": {"method": "r²SCAN+rVV10", "program": "dft", "energy_above_hull_meV_per_atom": 52}, "notes_on_the_results": {"notes": ["By their coarse meshes of k-points, the list's energies can be several meV off.", "The runs in the list of orders had another structure, spin state or filling of the orbitals than the ground state, so their energies don't measure the coupling of its spins.", "The magnetic order is undecided, since the lowest states are too close to rank with confidence. One of them has opposed spins and no net moment, and the values are for another.", "This is the lowest state found from 14 collinear starts. The list's distances and energies, per Pu, are from rougher runs with fewer k-points, on one structure close to the final one. With the two compared states relaxed and with the full k-points, the best other state lies within 0.1 meV per Pu of it. The list leaves out further states, from +13.0 up.", "Parallel spins gain 280 meV per Pu on leaving the crystal's symmetry, under which the electrons share a degenerate level's orbitals equally. That comes from filling some of those orbitals rather than others, together with the distortion, and mostly from the filling if the atoms hardly move.", "Spin–orbit coupling, which the search of orders leaves out, splits an f shell's levels by itself, so the real crystal may gain nothing by distorting.", "A distortion to a lower symmetry strains the crystal by up to 0.4% and shifts atoms by up to 0.01 Å, which is averaged out in the structure that is given."]}}